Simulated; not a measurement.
{"material": "Ir on 4H-SiC(0001)", "family": "contacts to silicon carbide", "design": {"semiconductor": "4H-SiC", "face": "(0001)", "contact": "Ir"}, "name": "Ir on 4H-SiC(0001)", "semiconductor": "4H-SiC", "semiconductor_face": "(0001)", "contact": "Ir", "contact_structure": "fcc", "contact_space_group": "Fm-3m", "spin": "none, so any magnetic order is left out", "terminating_element": null, "segregated_element": null, "method": "Periodic cells of alternating semiconductor and contact, each with two interfaces and its own orientation of the contact, which takes the strain. The learned potential PET-MAD chose each cell's endings and arrangement. Our DFT code then relaxed all but the semiconductor's middle in r²SCAN (PAW, 480 eV). A barrier joins r²SCAN's Fermi level to the bulk's HSE06 band edges through the electrostatic potential in that middle, with spin–orbit coupling in the valence edge. It is the named face's, and the interface energy is the mean of that face's and the opposite one's. The interface energy is against the bulk semiconductor and the strained contact, whose strain energy is the learned potential's, at the chemical potentials given, which are in the middle of any range that is left free, and against the pure element for any added atoms. That with no reservoir has each cell at the potentials that favour it least, of those that the two crystals allow. A relaxation has settled once its forces are under 0.12 eV/Å and the next step promises under 0.03 eV, or once they are under 0.35 eV/Å and two steps have gained under 0.03 eV.", "check_against_measurements": {"summary": "This method failed its comparison with measurements on such contacts. Against 8 published barriers of cleanly laid or reacted contacts on bare 6H-SiC, it was 0.39 eV off (root mean square), and 0.18 eV too high on average. Seven more, on oxygen-covered 3C-SiC, were 0.71 eV too low. Over all 15, the difference between two contacts was 0.51 eV off, which is worse than the 0.41 eV of predicting none, and had the right sign in only 12 of 23 pairs that differ by 0.2 eV or more. Most compounds, and interface energies, are unchecked. The calculated gaps are 0.11 to 0.14 eV under the measured ones in Hara's thesis (Kyoto University). So these values are this method's, and aren't known to be a real contact's.", "properties": {}}, "notes": ["with one cell, the barrier is that of the arrangement found, and another search could give a different one", "on this polar face the barrier is rough, as the potential's slope in the semiconductor's middle is followed in a straight line to the face", "every interface is clean and at 0 K; the search lets the outer 3 to 4 Å of each crystal mix, which for a reactive metal can take up most or all of the contact, as that may be only 11 Å thick", "the search is short and can miss the lowest arrangement, and the barriers have no image lowering or band bending", "the k-mesh is shifted to leave out the zone's centre, so states at a band's very edge aren't sampled; a negative barrier means that the Fermi level lies in the band, and its size is rough", "VASP supplied the band edges' small steps from the k-mesh to the true extrema, and the spin–orbit shift", "the search could add or remove outer atoms, so the element that meets the contact needn't be the one that usually ends this face"], "electron_barrier_eV": 2.18, "hole_barrier_eV": 0.96, "hse06_band_gap_eV": 3.14, "interface_energy_J_per_m2": 0.16, "interface_energy_with_no_reservoir_J_per_m2": 0.74, "values_are": "means over the cells", "cells_without_a_result": 0, "barrier_standard_error_eV": 0.27, "barrier_standard_error_is": "from the 0.27 eV by which such a contact's cells usually scatter", "chemical_potentials_against_the_elements_eV": {"Si": -0.36, "C": -0.36, "Ir": 0.0}, "cells": [{"contact_face": "(111)", "contact_strains_percent": [-2.0, -2.0], "area_angstrom2": 24.6, "formula": "C24Ir22Si29", "electron_barrier_eV": 2.18, "hole_barrier_eV": 0.96, "interface_energy_J_per_m2": 0.16, "rough_electron_barrier_at_the_opposite_face_eV": 1.11, "k_mesh": [6, 6, 1], "largest_force_eV_per_angstrom": 0.079, "relaxation_settled": true, "thickest_mixed_layer_angstrom": 0.9, "contact_atoms": 22, "contact_atoms_over_3.6_angstrom_from_the_semiconductors": 9, "structure_from_the_learned_potential": {"lattice_angstrom": [[0.0, 5.327, 0.0], [-4.614, -2.664, 0.0], [0.018, -0.01, 35.725]], "species": ["Ir", "Ir", "Ir", "Ir", "Si", "Ir", "Ir", "Ir", "Si", "Si", "Si", "C", "C", "C", "Si", "Si", "Si", "C", "C", "C", "Si", "Si", "Si", "C", "C", "C", "Si", "Si", "Si", "C", "C", "C", "Si", "Si", "Si", "C", "C", "C", "Si", "Si", "Si", "C", "C", "C", "Si", "Si", "Si", "C", "C", "C", "Si", "Si", "Si", "C", "C", "C", "Si", "Si", "Si", "Ir", "Ir", "Ir", "Si", "Ir", "Ir", "Ir", "Ir", "Ir", "Ir", "Ir", "Ir", "Ir", "Ir", "Ir", "Ir"], "cartesian_positions_angstrom": [[-2.289, 2.197, -13.933], [-2.312, -0.403, -13.932], [-0.047, 0.881, -13.928], [-4.625, 0.893, -13.688], [-3.076, 3.552, -12.134], [-1.16, 2.451, -11.31], [-0.37, 5.104, -11.303], [-3.083, 0.432, -11.303], [-1.829, -1.049, -9.735], [-3.069, 2.106, -9.732], [-4.331, -1.062, -9.735], [-3.077, 1.791, -7.873], [-1.553, 4.429, -7.874], [-4.6, -0.899, -7.875], [-4.615, 0.885, -7.267], [-1.538, 0.886, -7.267], [-3.076, 3.55, -7.19], [-1.538, 0.888, -5.368], [-3.075, -1.776, -5.326], [-4.612, 0.888, -5.367], [-4.617, -0.886, -4.719], [-1.533, 4.442, -4.719], [-3.075, 1.772, -4.719], [-4.614, -0.888, -2.836], [-1.538, 4.44, -2.836], [-3.076, 1.776, -2.836], [-3.076, 0.0, -2.205], [0.0, 0.0, -2.205], [-1.538, 2.664, -2.205], [-3.076, 0.0, -0.312], [0.0, 0.0, -0.312], [-1.538, 2.664, -0.312], [-4.614, -0.888, 0.312], [-1.538, 4.44, 0.312], [-3.076, 1.776, 0.312], [-4.614, -0.888, 2.199], [-1.538, 4.44, 2.199], [-3.076, 1.776, 2.199], [-1.538, 0.888, 2.83], [-3.076, -1.776, 2.83], [-4.614, 0.888, 2.83], [-1.536, 0.889, 4.724], [-3.074, -1.776, 4.722], [-4.613, 0.887, 4.722], [-4.611, -0.888, 5.354], [-1.536, 4.44, 5.353], [-3.076, 1.776, 5.353], [-1.538, 4.439, 7.236], [-3.079, 1.781, 7.236], [-4.611, -0.883, 7.237], [-3.071, 0.006, 7.876], [-1.538, 2.661, 7.876], [-0.005, 5.333, 7.876], [-0.016, 0.012, 9.762], [-3.059, 0.012, 9.762], [-1.538, 2.646, 9.763], [-1.537, 4.415, 10.424], [-4.589, -0.873, 10.425], [-3.098, 1.793, 10.427], [-4.113, -0.599, 12.761], [-1.524, 3.864, 12.762], [-3.568, 2.053, 12.768], [-1.528, 0.884, 13.057], [-4.606, 0.878, 15.032], [-4.593, -1.806, 15.112], [-2.288, 2.23, 15.115], [-2.322, -0.454, 15.116], [-0.754, 2.22, 17.317], [-3.078, 0.881, 17.317], [-0.756, 4.867, 17.316], [-3.067, 3.544, 17.414], [-1.53, 0.88, 19.473], [-3.838, -0.438, 19.615], [-1.519, 3.539, 19.615], [-3.848, 2.206, 19.616]]}, "structure_relaxed_in_r2scan": {"lattice_angstrom": [[0.0, 5.327, 0.0], [-4.614, -2.664, 0.0], [0.003, -0.016, 35.699]], "species": ["Ir", "Ir", "Ir", "Ir", "Si", "Ir", "Ir", "Ir", "Si", "Si", "Si", "C", "C", "C", "Si", "Si", "Si", "C", "C", "C", "Si", "Si", "Si", "C", "C", "C", "Si", "Si", "Si", "C", "C", "C", "Si", "Si", "Si", "C", "C", "C", "Si", "Si", "Si", "C", "C", "C", "Si", "Si", "Si", "C", "C", "C", "Si", "Si", "Si", "C", "C", "C", "Si", "Si", "Si", "Ir", "Ir", "Ir", "Si", "Ir", "Ir", "Ir", "Ir", "Ir", "Ir", "Ir", "Ir", "Ir", "Ir", "Ir", "Ir"], "cartesian_positions_angstrom": [[-2.282, 2.191, -13.933], [-2.306, -0.418, -13.938], [-0.035, 0.862, -13.936], [-4.617, 0.875, -13.81], [-3.076, 3.551, -12.145], [-1.156, 2.44, -11.294], [-0.384, 5.107, -11.296], [-3.07, 0.442, -11.302], [-1.848, -1.065, -9.728], [-3.071, 2.131, -9.729], [-4.304, -1.071, -9.728], [-3.077, 1.791, -7.873], [-1.558, 4.431, -7.87], [-4.596, -0.897, -7.871], [-4.616, 0.888, -7.272], [-1.537, 0.889, -7.271], [-3.078, 3.548, -7.186], [-1.539, 0.885, -5.367], [-3.08, -1.776, -5.319], [-4.615, 0.889, -5.368], [-4.622, -0.884, -4.721], [-1.536, 4.44, -4.72], [-3.076, 1.77, -4.721], [-4.614, -0.888, -2.836], [-1.538, 4.44, -2.836], [-3.076, 1.776, -2.836], [-3.076, 0.0, -2.205], [0.0, 0.0, -2.205], [-1.538, 2.664, -2.205], [-3.076, 0.0, -0.312], [0.0, 0.0, -0.312], [-1.538, 2.664, -0.312], [-4.614, -0.888, 0.312], [-1.538, 4.44, 0.312], [-3.076, 1.776, 0.312], [-4.614, -0.888, 2.199], [-1.538, 4.44, 2.199], [-3.076, 1.776, 2.199], [-1.538, 0.888, 2.83], [-3.076, -1.776, 2.83], [-4.614, 0.888, 2.83], [-1.537, 0.885, 4.722], [-3.078, -1.776, 4.718], [-4.612, 0.889, 4.718], [-4.613, -0.885, 5.35], [-1.538, 4.435, 5.349], [-3.075, 1.777, 5.349], [-1.537, 4.436, 7.233], [-3.079, 1.778, 7.232], [-4.61, -0.885, 7.233], [-3.069, 0.003, 7.869], [-1.538, 2.657, 7.869], [-0.005, 5.332, 7.87], [-0.018, 0.011, 9.764], [-3.058, 0.011, 9.763], [-1.538, 2.643, 9.763], [-1.537, 4.413, 10.414], [-4.59, -0.873, 10.416], [-3.099, 1.789, 10.417], [-4.12, -0.597, 12.76], [-1.524, 3.861, 12.756], [-3.58, 2.045, 12.766], [-1.537, 0.882, 13.004], [-4.605, 0.876, 15.04], [-4.609, -1.81, 15.071], [-2.29, 2.222, 15.078], [-2.327, -0.456, 15.079], [-0.761, 2.208, 17.303], [-3.081, 0.874, 17.299], [-0.763, 4.861, 17.297], [-3.074, 3.538, 17.351], [-1.536, 0.868, 19.452], [-3.841, -0.454, 19.574], [-1.536, 3.519, 19.571], [-3.859, 2.193, 19.581]]}}], "notes_on_the_results": {"notes": ["the search could add or remove atoms at the chemical potentials given, as if from a reservoir, and the interface energy includes what that gained; had the two crystals been their only source, with pure elements left over, the same cells would give 0.74 J/m², or less if those elements reacted in turn"]}, "run_times": ["structure search with the learned potential PET-MAD, 8 runs (75 to 189 atoms): 610 to 1,318 s each on 16 vCPUs (AMD EPYC).", "r²SCAN relaxation in our DFT code (75 atoms): 106 s on 16 vCPUs (AMD EPYC).", "r²SCAN single point in our DFT code (75 atoms): 147 s on 16 vCPUs (AMD EPYC)."]}